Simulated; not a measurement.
{"film": "amorphous MgAl₂O₄", "guest": "Cr", "method": "Plane-wave PAW DFT in our DFT code, at Γ, in fixed periodic cells with one added atom of the guest. Many starts were proposed by a learned potential, and r²SCAN found every structure here, with a cutoff of 330 eV, coarse grids and a held total spin. Energies are single points at those structures, with a free spin and the program's search for lower electronic states, in r²SCAN, r²SCAN+rVV10 and PBEsol at 570 eV, and in HSE06 and DD-PBE0 at 510 eV. (The cutoffs are smooth, and the program's warnings quote their upper ends, 10% higher.) Another method may prefer another site, spin or path than r²SCAN's. DD-PBE0 is PBE0 with 1/ε∞ of exact exchange, here 0.36. A full shell with a wide gap was tested for a magnetic state only in r²SCAN. There is no spin–orbit coupling, and no thermal or zero-point term. A cell's highest filled and lowest empty Kohn–Sham levels are given where they lie at the guest, shifted for its images, which can put them outside the gap.", "cells": "The film is modelled by 6 periodic cells, with no surface, which were chosen from 8 for a low energy and a wide gap. First the learned potential PET-MAD-S 1.6 quenched them from the melt at a median rate of about 60 K/ps, with springs to keep hot anions from pairing. r²SCAN, in an earlier build of our DFT code, then aged each by keeping whichever of over 100 local disturbances lowered it, and r²SCAN+rVV10 relaxed it to zero stress. This record uses 2 of them.", "check_against_measurements": "We found no measured energy of solution or charge level to check these against. Ten ions' bonds in silica, two silicate glasses and As₂Se₃ were a mean of 3.7% from those in X-ray absorption, and mostly too long, which missed our mark of 3%. The measured ions have compensating charges nearby, which these lack, and six are in a glass of another composition.", "known_errors": "Cells scatter by a median 0.14 eV, and in 10 trials another seed's first search moved the stablest energy by a mean of 0.15 eV (each about 6% of a typical one), and at worst by 0.65 eV. In cells four times as large, 9 energies at charge +1 moved by a mean of 0.02 eV (about 1%), 16 at +2 by 0.10 eV (2%), and 10 at higher charges by 0.25 eV (5%), and at worst by 0.53 eV. About a tenth of charged sites have a potential that is centred away from the guest, and can be further off. VASP's r²SCAN, at the same structures, differed from 21 energies of solution by a mean of 0.04 eV (1.5%). A search twice as hard found a site over 0.1 eV lower for 16 of 81 charges, and ended that much higher for 3. Real films have rarer and deeper sites, and other defects, than a few small cells do, and their density may differ.", "film_alone": {"atoms_in_a_cell": {"Al": 30, "Mg": 15, "O": 60}, "density_g_per_cm3": 3.11, "r²SCAN_permittivity_at_Γ_as_a_median_of_three_cells": {"static": 8.49, "optical": 2.79}, "gap_at_Γ_eV": {"r²SCAN": 4.29, "r²SCAN+rVV10": 4.22, "PBEsol": 3.54, "HSE06": 5.33, "DD-PBE0": 7.17}}, "definitions": "An energy of solution is that of moving one atom from its own crystal (antiferromagnetic bcc Cr, relaxed in each semilocal method on a dense mesh), or from the vacuum, to the lowest site found in a cell. Any electrons go to or from the middle of that method's gap. A real contact sets another Fermi level, and each eV higher adds the charge × 1 eV, so a negative energy needn't mean that the metal dissolves. A charge is the whole cell's, and needn't be the guest's oxidation state. Its images are corrected by Kumagai and Oba's scheme. Charges from 0 to +4 were tried. A learned potential relaxed over 100 starts in a cell, in its voids and its bonds, and at each charge r²SCAN relaxed the lowest few and some others. In cell 1 r²SCAN also started from low sites found there for Fe, V and Pd. In cell 2 r²SCAN also started from low sites found there for Sb, Ge and Sn. The guest replaces no atom, so a slow reaction with the film could end lower. A charge has values only if r²SCAN leaves no loose electron, hole or spin in the film in at least half of the cells, though the film's own bonds may take up or give a pair of electrons. A level under 0 or over the gap lies in a band. Two of the film's atoms count as bonded up to 0.33 Å over their covalent radii's sum, unless both are Si, Ge, B or P and they share two or more N, O or C neighbours. A bond is listed as broken or made only if their distance also changes by over 0.5 Å, and a metal's contacts with metals, Si or Ge aren't listed.", "references'_moments_μB": {"the_free_atom": 6.0, "an_atom_of_its_crystal": {"r²SCAN": 2.4, "r²SCAN+rVV10": 2.4, "PBEsol": 0.0}}, "methods_agree_on": {"the_sign_from_its_crystal": true, "the_sign_from_the_free_atom": true}, "doubts": ["Some of these results are doubtful; see the notes after them."], "notes_on_the_results": {"doubts": ["At charge 0 in cell 1, in r²SCAN, r²SCAN+rVV10, PBEsol, HSE06 and DD-PBE0, an electron lies in the film, away from the guest.", "At charge 0 in cell 1, the program questions the state or energy in HSE06 and DD-PBE0 (gap_may_close)."]}, "run_times": ["the guest's starting places, by geometry alone, 2 runs: 6 s each on 4 vCPUs (AMD EPYC 9755).", "relaxations with a learned potential, and not DFT, 20 runs (106 atoms): 7 to 23 s each on one shared H100.", "relaxations at each charge, in r²SCAN at the searches' cutoff, in our DFT code, 2 runs (106 atoms): 202 to 262 s each on one H100.", "relaxations at each charge, in r²SCAN at the searches' cutoff, in our DFT code, 10 runs (106 atoms): 381 to 991 s each on 4 vCPUs (AMD EPYC 9755).", "single points in r²SCAN, then r²SCAN+rVV10, then PBEsol, with the search for lower states, in our DFT code, 12 runs (105 to 106 atoms): 49 to 331 s each on 8 vCPUs (AMD EPYC, AMD EPYC 9755).", "single points in HSE06, then DD-PBE0, with the search for lower states, in our DFT code, 2 runs (105 atoms): 14 to 19 s each on one H200.", "relaxations of the film with the guest taken out, in r²SCAN at the searches' cutoff, in our DFT code, 3 runs (105 atoms): 416 to 545 s each on 4 vCPUs (AMD EPYC 9755).", "single points in r²SCAN, with the search for lower states, in our DFT code, 3 runs (105 atoms): 80 to 101 s each on 8 vCPUs (AMD EPYC 9755).", "single points in HSE06, then DD-PBE0, with the search for lower states, in our DFT code, 10 runs (106 atoms): 26 to 36 s each on one H100.", "the free atom in r²SCAN, in our DFT code (1 atoms): 26 s on 8 vCPUs (AMD EPYC).", "the free atom in r²SCAN+rVV10, in our DFT code (1 atoms): 35 s on 8 vCPUs (AMD EPYC).", "the free atom in PBEsol, in our DFT code (1 atoms): 19 s on 8 vCPUs (AMD EPYC).", "the free atom in HSE06, in our DFT code (1 atoms): 29 s on 8 vCPUs (AMD EPYC).", "the free atom in DD-PBE0, in our DFT code (1 atoms): 46 s on 8 vCPUs (AMD EPYC 9755).", "the guest's own crystal, relaxed in r²SCAN, in our DFT code (2 atoms): 11 s on 8 vCPUs (AMD EPYC).", "the guest's own crystal, relaxed in r²SCAN+rVV10, in our DFT code (2 atoms): 11 s on 8 vCPUs (AMD EPYC).", "the guest's own crystal, relaxed in PBEsol, in our DFT code (2 atoms): 16 s on 8 vCPUs (AMD EPYC)."]}